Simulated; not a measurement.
{"formula": "Sr3NbV2O9", "space_group": "P2", "property": "altermagnetism and spin splitting", "method": {"name": "r²SCAN+U (U = 1 eV on V)", "program": "dft", "known_error": "Its classing of a given order agreed with a second analysis for all 137 antiferromagnets in our tests, so it is as sure as the calculated order and structure."}, "notes": ["These values belong to the calculated collinear order, which may well not be the real one, and another order would have others.", "The remaining notes are on the crystal's structure and ground state.", "In our tests on oxides, the gap in r²SCAN with a U missed measured ones by 0.5 eV on average, and was about as often too wide as too narrow.", "r²SCAN+U can choose the wrong magnetic order, or give one to a crystal that really has none.", "With a U, an order of the d orbitals can distort a crystal far more than it really does."], "values": {"is_altermagnet": false, "largest_spin_moment_within_a_sphere_μB": 1.29, "best_other_order_less_best_altermagnet_meV_per_magnetic_atom": -108}, "structure": {"cell": {"a": 6.806, "b": 5.552, "c": 9.617, "beta": 90.1}, "sites": [["Sr", "1a", 0, 0, 0], ["Sr", "1b", 0, 0.4843, 0.5], ["Sr", "2e", 0.3281, 0.4897, 0.1663], ["Sr", "2e", 0.3305, 0.9942, 0.6654], ["Nb", "1c", 0.5, 0.9928, 0], ["Nb", "1d", 0.5, 0.4908, 0.5], ["V", "2e", 0.1538, 0.497, 0.8311], ["V", "2e", 0.156, 0.9899, 0.3343], ["O", "1a", 0, 0.4844, 0], ["O", "1b", 0, 0.9839, 0.5], ["O", "2e", 0.0045, 0.2366, 0.752], ["O", "2e", 0.0079, 0.73, 0.7531], ["O", "2e", 0.3297, 0.9933, 0.1663], ["O", "2e", 0.331, 0.2432, 0.417], ["O", "2e", 0.3314, 0.4924, 0.667], ["O", "2e", 0.3315, 0.7457, 0.9164], ["O", "2e", 0.3327, 0.7433, 0.4136], ["O", "2e", 0.3348, 0.2522, 0.9146]], "relaxed_in": "r²SCAN+U (U = 1 eV on V)", "starting_structure": "a calculated one from the Alexandria database"}, "ground_state": {"method": "r²SCAN+U", "program": "dft", "energy_above_hull_meV_per_atom": 0, "magnetic_order": "antiferromagnetic"}, "notes_on_the_results": {"notes": ["In the calculated order, spins are parallel out to 3.83 Å, and opposed in all of the V1–V2 pairs at 3.86 Å and in all of the V1–V1 pairs at 3.87 Å. An element's sites are numbered as they come in the structure. The real crystal's pattern can be another.", "It isn't an altermagnet, since a translation takes one spin's atoms to the other's, which makes the two spins' bands the same at every k-point. Of the orders that were searched, the best altermagnet lies 108 meV per V higher. That compares the best order of each sort on the structure and k-points of the search's rougher runs, and so leaves out what each gains by relaxing.", "The remaining notes are on the crystal's structure and ground state.", "The crystal's relaxation began in space group P-3m1 with 15 atoms in the primitive cell, and didn't keep that symmetry.", "Against the structure on which the magnetic orders were first compared, the lowest one's relaxation shifts atoms by up to 0.06 Å."]}}